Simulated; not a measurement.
{"molecule": "NbBr2", "what": "The cross section and rate for the ionisation of niobium dibromide by electrons, with its polarisability, in the gas", "formula": "Br2Nb", "about": "Each species is calculated as one molecule in vacuum, in its lowest form found. Molecules are chosen to fill series, and some have never been made.", "series": ["The ions of MBr2, in the gas", "The ions of NbX2, in the gas", "The ions of NbBrₙ, in the gas"], "method": {"structure": "The lowest form found of the neutral, a quartet, from starts that the learned potential OrbMol-v2 proposed. It was relaxed in ωB97X-D3(BJ), in PySCF.", "cross_section": "The binary-encounter-Bethe (BEB) model of Kim and Rudd (Phys. Rev. A 50, 3954), a formula with no fitted constant, on the binding and kinetic energies of Hartree–Fock orbitals from PySCF 2.15.1. Those are in def2-TZVP. The level with the largest share (97%) of the orbital that ωB97X-D3(BJ)'s ion lacks is moved to ωB97M-V's vertical ionisation energy, as is any that lies above that, and the others keep Hartree–Fock's energies, which are often too deep. The rates depend strongly on those levels, so they're rougher than the peak. It's the total over all the ions that a collision gives, but leaves out excitation followed by autoionisation. Orbitals of like energies are listed together. Atoms beyond Ne have that basis uncontracted, and SBKJC core potentials, after Huo and Kim (Chem. Phys. Lett. 319, 576). Ionisation from those cores is left out.", "on_G₀W₀'s_levels": "The same sum, on ωB97X-D3(BJ)'s orbitals in that basis, with their binding energies from PySCF's G₀W₀ (density-fitted, by analytic continuation), and with no level moved. Each estimates a band of the photoelectron spectrum, without spin–orbit coupling, though beyond about 20 eV a real band often breaks up into satellites. Levels that DFT puts deeper than 40 eV only keep DFT's energies, and are marked so. A level's make-up is Löwdin's, in the free atoms' orbitals. Each spin has levels of its own, which only roughly stand for the ion's multiplets.", "dipole_and_polarisability": "ωB97M-V without its VV10 term, in PySCF, with all electrons in x2c-TZVPPall and diffuse functions. The polarisability is the electronic part alone, from the dipole in small static fields."}, "checks_against_measurements": ["On 1 measured peak cross section of a transition metal's compound, BEB on Hartree–Fock's levels is off by 0.30 Å² (2.0%), but that is too few to judge. BEB on G₀W₀'s levels is off by 9.7%.", "The rates, and the cross sections away from the peak, aren't checked.", "On 23 measured first photoelectron bands of transition metals' compounds (mostly closed shells), G₀W₀ is off by a mean of 0.25 eV (2.6%) and at most 0.7 eV, which passes the limit of 5% that was set beforehand. Their deeper levels aren't checked.", "On 16 measured polarisabilities (of hydrides, halides, three metallocenes and OsO4), ωB97M-V is off by a mean of 0.31 Å³ (3.6%), which passes the limit of 6% that was set beforehand, as do its trends. It had no case like this one, so this counts as unchecked."], "vertical_ionisation_energy_eV": {"ωB97M-V": 8.17, "PBE0-D3(BJ)": 8.22, "r²SCAN-D4": 8.31, "B2GP-PLYP-D3(BJ)": 8.18, "CCSD(T)": 8.31}, "Hartree–Fock_orbitals_[binding_eV,kinetic_eV,electrons]": [[9.5, 28.2, 1, "moved to the ionisation energy"], [10.7, 43.1, 2], [11.6, 19.8, 3], [11.7, 17.8, 3], [11.9, 17.5, 2], [12.0, 20.2, 2], [13.6, 20.2, 1], [14.2, 25.0, 1], [27.5, 14.4, 3], [28.0, 13.6, 1], [43.8, 46.6, 2], [45.7, 44.8, 1], [48.8, 44.9, 3], [74.4, 31.1, 1], [77.7, 30.5, 1]], "BEB_cross_section_Å²": {"10 eV": 0.216, "12 eV": 0.712, "15 eV": 3.11, "20 eV": 6.48, "30 eV": 10.2, "50 eV": 12.5, "70 eV": 12.7, "100 eV": 11.9, "200 eV": 9.02, "500 eV": 5.12, "1000 eV": 3.06}, "its_peak": {"eV": 62, "Å²": 12.7}, "BEB_rate_coefficient_for_Maxwellian_electrons_m³_per_s": {"kT = 2 eV": {"value": 5.2e-16, "with_the_methods'_highest_and_lowest_ionisation_energies": [5e-16, 5.2e-16]}, "kT = 3 eV": {"value": 3.9e-15, "with_the_methods'_highest_and_lowest_ionisation_energies": [3.8e-15, 3.9e-15]}, "kT = 5 eV": {"value": 2.3e-14, "with_the_methods'_highest_and_lowest_ionisation_energies": [2.3e-14, 2.3e-14]}, "kT = 10 eV": {"value": 1.1e-13, "with_the_methods'_highest_and_lowest_ionisation_energies": [1.1e-13, 1.1e-13]}}, "on_G₀W₀'s_levels": {"G₀W₀_levels_[binding_eV,kinetic_eV,electrons,make-up]": [[8.5, 28.5, 1, "49% Nb 4d, 38% Nb 5s"], [8.7, 45.2, 2, "96% Nb 4d"], [11.1, 17.6, 4, "98% Br 4p"], [11.4, 19.6, 4, "90% Br 4p"], [11.5, 19.0, 2, "84% Br 4p"], [12.9, 21.0, 1, "78% Br 4p"], [13.1, 23.6, 1, "70% Br 4p, 22% Nb 4d"], [23.5, 14.9, 2, "99% Br 4s"], [24.0, 13.9, 2, "84% Br 4s"], [40.6, 46.1, 2, "100% Nb 4p", "DFT's"], [41.9, 44.7, 1, "98% Nb 4p", "DFT's"], [43.0, 45.2, 3, "99% Nb 4p", "DFT's"], [66.5, 31.2, 1, "99% Nb 4s", "DFT's"], [68.1, 31.0, 1, "99% Nb 4s", "DFT's"]], "BEB_cross_section_Å²": {"10 eV": 0.35, "12 eV": 1.33, "15 eV": 4.08, "20 eV": 7.7, "30 eV": 11.7, "50 eV": 14.1, "70 eV": 14.2, "100 eV": 13.2, "200 eV": 9.93, "500 eV": 5.6, "1000 eV": 3.34}, "its_peak": {"eV": 60, "Å²": 14.3}, "BEB_rate_coefficient_for_Maxwellian_electrons_m³_per_s": {"kT = 2 eV": 7.3e-16, "kT = 3 eV": 5.1e-15, "kT = 5 eV": 2.9e-14, "kT = 10 eV": 1.2e-13}, "agreement": "Its first level, at 8.49 eV, is 4% above ωB97M-V's vertical ionisation energy without its spin–orbit shift. Its peak is 12% above that on Hartree–Fock's levels, and its rate at kT = 3 eV is 32% above theirs."}, "in_ωB97M-V": {"dipole_moment_D": 0.61, "mean_polarisability_Å³": 13.4}, "atoms_in_ωB97X-D3(BJ)_Å": "Nb 0.000 0.000 0.000; Br -2.168 0.224 1.095; Br 1.922 -0.739 -1.308", "run_times": ["ωB97X-D3(BJ) relaxations of a neutral species, with its vibrations, and its single points in four functionals and with spin–orbit coupling, and its ions at that structure, its Hartree–Fock orbitals and its dipole in small fields, in PySCF (3 atoms): 1,155 s on 4 vCPUs (AMD EPYC).", "ωB97X-D3(BJ) single points of a neutral and its cation, with the neutral's Hartree–Fock orbitals and G0W0 levels, in PySCF (3 atoms): 59 s on 4 vCPUs (AMD EPYC)."]}